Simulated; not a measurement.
{"material": "amorphous Zn₄₀Ga₃₀Sn₃₀ oxide", "nominal_atomic_percent": {"Ga": 12.24, "O": 59.18, "Sn": 12.24, "Zn": 16.33}, "how_its_cells_were_made": "The learned potential PET-MAD-S 1.6 cooled 6 melts of about 98 atoms (starting temperature 3000 to 3700 K) at 67 to 82 K/ps, with its pressure corrected to DFT's, to 45% of their starting temperature, and then to 300 K in a few ps. VASP, in r²SCAN+rVV10 without spin, then relaxed each glass's atoms and volume at 0 K. Springs kept the hot anions from pairing. So fast a quench leaves more disorder than a real glass has, and the composition may really crystallise or unmix.", "cell": "Number 1 of 6. One cell's values scatter about the glass's.", "atoms_in_the_cell": {"Ga": 12, "O": 58, "Sn": 12, "Zn": 16}, "structure": {"method": "A learned potential's quench, last relaxed in r²SCAN+rVV10 by our DFT code.", "cubic_cell_side_angstrom": 10.676, "positions_angstrom": {"Ga": [[5.45, 1.0, 4.87], [4.13, 5.81, 3.72], [3.78, 0.73, 8.37], [1.79, 7.4, 4.96], [9.35, 3.25, 9.17], [7.06, 1.23, 9.71], [4.87, 9.46, 10.19], [9.32, 8.15, 3.41], [10.4, 10.39, 5.32], [7.01, 7.71, 8.56], [3.0, 2.2, 6.23], [2.14, 5.89, 9.57]], "O": [[8.97, 7.7, 10.28], [3.77, 5.48, 5.65], [9.67, 0.23, 6.98], [5.59, 8.38, 7.53], [4.29, 10.5, 1.05], [0.42, 3.84, 2.81], [9.59, 1.58, 4.71], [2.2, 6.08, 3.74], [10.67, 6.95, 2.73], [1.39, 0.45, 4.76], [6.68, 5.2, 1.22], [6.64, 9.91, 2.04], [8.32, 8.38, 7.47], [9.78, 9.47, 1.54], [0.95, 6.3, 6.22], [3.47, 9.72, 9.07], [0.37, 8.6, 5.4], [9.04, 9.76, 4.18], [8.58, 0.07, 10.13], [9.02, 6.81, 4.89], [1.61, 3.19, 5.47], [3.03, 1.72, 9.87], [8.33, 4.6, 2.95], [6.13, 5.77, 6.77], [4.18, 3.12, 7.44], [6.97, 0.67, 5.98], [2.13, 1.13, 7.46], [4.51, 10.4, 3.9], [7.98, 7.54, 2.28], [1.54, 4.42, 8.53], [6.5, 2.22, 0.44], [9.82, 4.25, 5.34], [9.47, 5.62, 7.63], [4.77, 7.94, 0.66], [2.97, 6.97, 8.21], [9.09, 4.3, 10.63], [3.21, 8.27, 5.71], [1.36, 5.26, 0.55], [0.88, 10.46, 10.34], [5.61, 0.45, 8.91], [2.65, 8.5, 2.64], [6.57, 6.24, 9.5], [4.3, 0.38, 6.46], [1.81, 7.6, 10.56], [7.88, 2.33, 8.48], [10.13, 2.87, 7.54], [6.65, 9.01, 9.91], [1.13, 1.31, 2.03], [3.86, 5.11, 9.82], [10.6, 2.29, 10.24], [3.82, 5.7, 1.85], [8.9, 1.74, 1.93], [6.53, 1.66, 3.44], [5.7, 4.73, 4.03], [7.29, 3.43, 5.89], [0.19, 8.52, 8.31], [5.27, 7.35, 3.61], [4.34, 2.54, 4.93]], "Sn": [[10.18, 0.69, 0.86], [0.69, 2.17, 3.88], [4.37, 7.01, 6.82], [5.26, 4.1, 5.99], [7.92, 8.96, 0.81], [5.14, 5.98, 0.3], [4.64, 8.93, 2.52], [1.99, 6.76, 1.8], [8.56, 1.88, 6.52], [10.01, 5.31, 3.71], [9.99, 7.43, 6.79], [0.52, 4.43, 6.8]], "Zn": [[8.19, 5.98, 10.66], [6.84, 6.15, 3.01], [0.29, 3.77, 0.85], [9.33, 9.8, 8.52], [7.83, 3.41, 1.27], [3.02, 10.12, 5.17], [6.02, 10.17, 7.14], [2.5, 0.53, 0.74], [2.05, 8.63, 8.62], [3.33, 3.45, 9.16], [0.08, 8.46, 10.54], [7.18, 3.39, 3.86], [8.16, 0.55, 3.33], [8.05, 5.26, 6.34], [5.76, 1.02, 1.72], [1.12, 1.38, 9.01]]}}, "density": {"method": "The volume that VASP's r²SCAN+rVV10 gave after the learned potential's quench.", "known_error": "It was 4% from the measured density (root mean square) in 45 oxide glasses and dense films.", "g_per_cm3": 5.78}, "thermal_conductivity": {"method": "Calculated by the harmonic theory of Allen and Feldman, in r²SCAN+rVV10 without spin, by our plane-wave PAW DFT code. That relaxed the cell's atoms again at its volume, to 0.003 eV/Å, and found its force constants by perturbation theory, at 500 eV and Γ. They were interpolated to 4×4×4 wavevectors, with the long-ranged forces of the Born charges. A mode's diffusivity sums its couplings to the others by the heat flux, and we gave that sum's delta function a Gaussian's standard deviation of 1.1 meV, which is four spacings of the lower half of the modes. The modes have Bose–Einstein statistics, and the structure is frozen at every temperature. Anharmonicity, the long free paths of sound waves, any electrons' heat and a film's interfaces are left out.", "known_error": "It usually reads low, and it failed its check on films. For about 55 bulk oxide glasses at room temperature, it gave a median 0.8 of the measured value, and 0.65 to 1.1 for eight in ten. About a quarter of those were measured as diffusivities, which we multiplied by our own heat capacities. For 19 oxide and nitride films the median was 0.8 too, but that range was 0.5 to 1.6, and it predicted the changes between one laboratory's films no better than assuming none. In–Zn and In–Ga–Zn oxides read 0.45 to 0.75, and no oxide of Hf or Zr could be checked. Other temperatures are nearly unchecked, and the cold values can be much lower still, as Si₃N₄'s was at 100 K.", "at_300_k_w_per_m_k": 0.799, "along_x_y_and_z_at_300_k_w_per_m_k": [0.802, 0.79, 0.803], "by_temperature_w_per_m_k": {"100 K": 0.443, "150 K": 0.586, "200 K": 0.684, "250 K": 0.751, "300 K": 0.799, "400 K": 0.857, "500 K": 0.888, "600 K": 0.907}}, "dielectric_response": {"method": "Perturbation theory in r²SCAN+rVV10 by our DFT code, on a shifted 2×2×2 mesh, with the ions' part from the harmonic modes at Γ. One soft mode can dominate that part in a cell.", "known_error": "These weren't themselves checked against measurements. In 356 oxide cells both constants were a median 2% above those of a method in VASP, whose static constant erred by about 25% against measured oxides. That one was 1.6 to 1.8 times too high for five of nine films with much La or Zr, and only 0.4 to 0.6 of the four highest measured constants, those of Nb₂O₅, SrTa₂O₆, LaLuO₃ and a bismuth borate.", "electronic_dielectric_constant": 3.96, "static_dielectric_constant": 14.3, "mean_born_charges_e": {"Ga": 2.97, "O": -2.02, "Sn": 3.91, "Zn": 2.17}}, "run_times": ["r²SCAN+rVV10 relaxation, perturbation theory with a field and Allen–Feldman sums in our DFT code (98 atoms): 619 s on 16 vCPUs (AMD EPYC)."]}